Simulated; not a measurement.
{"formula": "SrAuGa2Sn", "space_group": "Imm2", "property": "electric field gradients and quadrupole couplings", "method": {"name": "r²SCAN", "program": "dft", "known_error": "These runs use's own PAW data, which differ from the ground state's."}, "notes": ["The gradients are for atoms at rest. Vzz is the tensor's principal value of largest size. A coupling is the size of eQVzz/h, for the isotope's tabulated quadrupole moment Q (Stone, IAEA, INDC(NDS)-0833, 2021). A site's number counts its element's sites in the structure's order.", "Spin–orbit coupling is left out, which can move the gradients at and beside Au and Sn. In our tests it moved some heavy elements' by next to nothing, and Bi's in Bi₂Se₃ by over half.", "The remaining notes are on the crystal's structure and ground state.", "r²SCAN puts grey tin, the reference for Sn, about 0.1 eV per atom too far below white tin, the metal (against the real difference in Mehl et al., arXiv:2010.07168). So a metal's formation energy can be about 0.1 eV too high for each Sn atom, as our fit to measured intermetallics also finds, with a wide scatter. That changes its energy above the hull only where elemental Sn is a competing phase."], "caution": "Some of these results are doubtful; see the notes after them.", "values": {"sites": {"Sr": {"Vzz_1e21_V_per_m2": 3.15, "asymmetry": 0.29, "isotope": "87Sr", "quadrupole_coupling_size_MHz": 23.2, "highest_NQR_line_MHz": 3.84}, "Au": {"Vzz_1e21_V_per_m2": -11.9, "asymmetry": 0.64, "Vzz_axis": "along c (towards a neighbouring Ga)", "isotope": "197Au", "quadrupole_coupling_size_MHz": 157, "highest_NQR_line_MHz": 84.0}, "Ga1": {"Vzz_1e21_V_per_m2": -5.56, "asymmetry": 0.43, "isotope": "69Ga", "quadrupole_coupling_size_MHz": 23.0, "highest_NQR_line_MHz": 11.9}, "Ga2": {"Vzz_1e21_V_per_m2": -7.49, "asymmetry": 0.67, "isotope": "69Ga", "quadrupole_coupling_size_MHz": 31.0, "highest_NQR_line_MHz": 16.6}, "Sn": {"Vzz_1e21_V_per_m2": -10.7, "asymmetry": 0.2}}}, "structure": {"cell": {"a": 4.659, "b": 4.38, "c": 11.347}, "sites": [["Sr", "2a", 0, 0, 0], ["Au", "2a", 0, 0, 0.3825], ["Ga", "2a", 0, 0, 0.6044], ["Ga", "2b", 0, 0.5, 0.2427], ["Sn", "2b", 0, 0.5, 0.7517]], "relaxed_in": "r²SCAN", "starting_structure": "a calculated one from the Alexandria database"}, "ground_state": {"method": "r²SCAN", "program": "dft", "energy_above_hull_meV_per_atom": 14, "magnetic_order": "none"}, "notes_on_the_results": {"notes": ["By Löwdin's projections in the DFT code, Au's d orbitals hold 9.58 electrons, and dxy + dx²−y² − (dxz + dyz)/2 − dz² is +0.01, with z along the axis of Vzz. These counts move charge from anions to cations, so they compare only between sites with like neighbours, and to about 0.03 electron. A positive imbalance makes Vzz more positive, but uneven p orbitals, which aren't counted, often outweigh it.", "The gradient at Au is less sure than the known error says. Those of linear gold(I) were 11 to 38% too small, and those of square-planar gold(III) up to 1.9 mm/s off, most of all where the measured one is near zero.", "At Sr, Ga1, Ga2 and Sn, a coarser mesh of k-points may change the gradient by up to a quarter, or by 0.04 × 10²¹ V/m² where it is small."]}, "run_times": {"this_property": ["r²SCAN single point with electric field gradients (5 atoms, 3,600 k-points): 1.8 min on 4 vCPUs (Intel Xeon).", "r²SCAN single point with electric field gradients on a coarser k-mesh as a check (5 atoms, 1,600 k-points): 22 s on 4 vCPUs (Intel Xeon).", "r²SCAN single point (5 atoms, 864 k-points): 45 s on 4 vCPUs (AMD EPYC).", "Together these used 12 vCPU-minutes."]}}